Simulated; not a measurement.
{"formula": "NaAgSnCl6", "space_group": "P-31c", "property": "effective masses", "method": {"name": "r²SCAN+rVV10 without spin–orbit coupling or phonons, as the bare bands' conductivity masses, averaged over each edge's carriers at 300 K", "program": "The DFT code and BoltzTraP2 26.3.1", "known_error": "In our tests against HSE06 with spin–orbit coupling, r²SCAN's mean masses were 8% off for the electrons of 12 semiconductors and 13% off for the holes of nine, which were mostly too light."}, "notes": ["A carrier's mass is the harmonic mean over directions.", "The distance to the next band is the least at one k-point, among the states within 0.1 eV of the edge.", "Spin–orbit coupling on its heavy atoms can change the masses markedly.", "Spin–orbit coupling splits a degenerate valence top, and can make the holes' density-of-states mass lighter.", "The remaining notes are on the crystal's structure and ground state.", "r²SCAN+rVV10 puts Cu's and Ag's filled d levels too high, so such a compound's gap is typically 1 to 2 eV too narrow, and can close."], "values": {"electron_mass_mₑ": 0.58, "electron_masses_by_direction_mₑ": {"in the ab plane": 0.62, "along c": 0.52}, "electron_density_of_states_mass_mₑ": 0.56, "effective_density_of_conduction_states_at_300_K_per_cm3": 1e+19, "conduction_bottom_at": "Γ", "distance_to_the_next_conduction_band_eV": 0.64, "hole_mass_mₑ": 1.5, "hole_masses_by_direction_mₑ": {"in the ab plane": 1.7, "along c": 1.3}, "hole_density_of_states_mass_mₑ": 8.1, "effective_density_of_valence_states_at_300_K_per_cm3": 5.8e+20, "valence_top_at": "Γ", "distance_to_the_next_valence_band_eV": 0.0}, "structure": {"cell": {"a": 6.631, "c": 11.56}, "sites": [["Na", "2c", "1/3", "2/3", 0.25], ["Ag", "2b", 0, 0, 0], ["Sn", "2d", "2/3", "1/3", 0.25], ["Cl", "12i", 0.0318, 0.3626, 0.6271]], "relaxed_in": "r²SCAN+rVV10", "starting_structure": "a calculated one from the Alexandria database"}, "ground_state": {"method": "r²SCAN+rVV10", "program": "dft", "energy_above_hull_meV_per_atom": 15, "magnetic_order": "none"}, "notes_on_the_results": {"notes": ["Two bands meet at the valence top, to within 5 meV."]}, "run_times": {"this_property": ["r²SCAN+rVV10 single point with band energies, 6 runs (18 atoms, 32 k-points): from 5 s (bands at 24 k-points) to 24 s (bands at 320 k-points) on 16 vCPUs (AMD EPYC), summing to 75 s.", "r²SCAN+rVV10 single point with band energies (18 atoms, 32 k-points, bands at 1 k-point): 9 s on 4 vCPUs (AMD EPYC).", "BoltzTraP2, band interpolation and Boltzmann transport (18 atoms, 6 bands, 449 irreducible k-points): 14 s on 4 vCPUs (AMD EPYC).", "Together these used 22 vCPU-minutes."]}}